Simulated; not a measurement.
{"conductor": "OsAl (CsCl type)", "space_group": "Pm-3m (221)", "shape": "a free-standing wire along [111]", "atoms_in_the_bare_cut's_repeat": "Al3Os3", "nominal_diameter_nm_at_r²SCAN's_lattice": 0.45, "series": ["The wires of OsAl (CsCl type) along [111]"], "about": "The ballistic conductance counts the channels that are open along the current, with the atoms at rest. It's the most that this perfect periodic structure could pass, with ideal contacts, and isn't a resistivity: a real line conducts far less once it's longer than a mean free path, and roughness can scatter its surface's states most.", "method": "Plane-wave PAW DFT in VASP, in r²SCAN, PBEsol, RPBE and PBEsol+SOC, at 450 eV, with the datasets Al and Os, about 11 Å of vacuum and no dipole correction. The structure is r²SCAN's, and in PBEsol and RPBE it's scaled evenly to that method's own bulk volume, without being relaxed again. PBEsol+SOC adds spin–orbit coupling to PBEsol's converged potential, without further self-consistency. The self-consistent run, which gives the work function, has a Gaussian smearing of 0.06 eV, and k-points that span 60 Å or more. In its fixed potential we took the bands and their slopes at 58 k-points in r²SCAN, on a mesh that is 6 times as fine near the Fermi level. Our own script then continued each level linearly across its cell of that mesh, found the chemical potential at 300 K, and averaged the number of open channels over the electrons' energies. The bulk's values are calculated likewise, along the same direction. The nominal diameter and cross-section are those of a cylinder that holds the conductor's atoms at the bulk's mean volume for an atom. The excess energy is at 0 K, over as much of the bulk crystal as its atoms make. 1 fΩ m² is 10⁻¹⁵ Ω m², and one quantum is 77.5 µS.", "structure_found_by": "Of the round cuts of about this diameter through the crystal, we took the one that breaks the fewest bonds for its girth and keeps near the formula, by a count of bonds and not by DFT. It keeps r²SCAN's bulk lattice along its axis, in the shortest repeat. PBEsol relaxed all its atoms, both as cut and from a shaken start with no symmetry. The shaken one ended no lower, to within 4 meV, so r²SCAN then relaxed the other. Longer repeats and other packings weren't searched, so it needn't be the lowest form, and a real wire might reconstruct or break up. r²SCAN's relaxation has 0.1 eV of smearing, and k-points that span 80 Å or more. With those it also tried a start with parallel moments and one with mixed signs. No moment of 0.1 μB stayed that lowers the cell by 3 meV, so the final runs start with no spin. r²SCAN was also searched again with its final run's settings, from parallel and mixed moments, and the lowest settled state is taken if it's over 3 meV lower, in that method alone and with no further relaxation. A gain of under 30 meV must also pass 3 meV on denser k-points. We also relaxed it once more from the start that gave r²SCAN's second state, but that didn't end clearly lower, so it isn't used.", "tests": "Our sums gave free electrons' exact conductance within 1% in one, two and three dimensions, but they can miscount at a node or a small gap, usually upwards, unless the mesh there is very fine. Several metals' bulk conductances are within about 1% of those that a second code, our DFT code, gave by another method, and CoSi's and CuAl2's within 3%. A finer mesh moved most tested bulks' by at most about 1%. In six wires, of Cu, Ru, Mo, NiAl, CoSi and NbAs, a cutoff of 600 eV, 5 Å more vacuum or denser k-points in the self-consistent run moved r²SCAN's conductance by at most 1.3%, its excess energy by 0.2% and its work function by 0.09 eV (2%). Two other settings matter more. ", "lab_check": "The conductance hasn't been checked against measurements. The work functions missed our check, on 24 clean faces of ten elements, in films of 1.5 nm or more, against Derry, Kern and Worth's recommended values (as arXiv:1902.07811 quotes them). On average r²SCAN's were 0.28 eV (5.9%) off, PBEsol's 0.20 eV (4.2%) and RPBE's 0.41 eV (8.7%), mostly too low, where our mark was 5%. Their changes between faces were 38 to 43% off, against a mark of 35%, though about 89% had the right sign.", "doubts": ["Some of these results are doubtful; see the notes after them."], "results": {"r²SCAN": {"ballistic_conductance_along": {"[111]": {"in_quanta_of_2e2_over_h": 4.0, "per_area_of_the_cross_section_per_fOhm_m2": 1.99, "the_bulk's_per_fOhm_m2": 1.38, "over_the_bulk's": 1.44, "quanta_with_the_chemical_potential_shifted_by_eV": {"-0.2": 3.99, "-0.1": 4.0, "+0.1": 3.99, "+0.2": 3.97}, "conductivity_over_the_bulk's_if_all_states_had_one_lifetime": 1.4}}, "density_of_states_at_the_chemical_potential_per_eV_and_atom_of_the_conductor": 0.642, "the_bulk's_density_of_states": 0.623, "work_function_eV": 4.48, "excess_energy_eV_per_atom": 2.018, "excess_energy_per_nominal_surface_J_m2": 2.67, "another_state_of_the_spins": {"from": "larger starting moments", "moments_muB": {"least": -0.05, "most": 0.25, "sum": 0.46}, "check": "With k-points that span 150 Å, starting from larger moments lowered the cell by -0.09 meV at best, perhaps in another state. That is under 3 meV, so the relaxation's own state is kept.", "conductance_per_area_per_fOhm_m2": {"[111]": 1.56}}}, "PBEsol": {"lengths_scaled_by": 0.9991, "ballistic_conductance_along": {"[111]": {"in_quanta_of_2e2_over_h": 4.0, "per_area_of_the_cross_section_per_fOhm_m2": 1.99, "the_bulk's_per_fOhm_m2": 1.39, "over_the_bulk's": 1.43, "quanta_with_the_chemical_potential_shifted_by_eV": {"-0.2": 3.96, "-0.1": 4.0, "+0.1": 3.99, "+0.2": 3.96}, "conductivity_over_the_bulk's_if_all_states_had_one_lifetime": 1.25}}, "density_of_states_at_the_chemical_potential_per_eV_and_atom_of_the_conductor": 0.739, "the_bulk's_density_of_states": 0.643, "work_function_eV": 4.47, "excess_energy_eV_per_atom": 2.051, "excess_energy_per_nominal_surface_J_m2": 2.72}, "RPBE": {"lengths_scaled_by": 1.0117, "ballistic_conductance_along": {"[111]": {"in_quanta_of_2e2_over_h": 4.0, "per_area_of_the_cross_section_per_fOhm_m2": 1.94, "the_bulk's_per_fOhm_m2": 1.35, "over_the_bulk's": 1.44, "quanta_with_the_chemical_potential_shifted_by_eV": {"-0.2": 3.98, "-0.1": 4.0, "+0.1": 3.99, "+0.2": 3.89}, "conductivity_over_the_bulk's_if_all_states_had_one_lifetime": 1.33}}, "density_of_states_at_the_chemical_potential_per_eV_and_atom_of_the_conductor": 0.736, "the_bulk's_density_of_states": 0.683, "work_function_eV": 4.35, "excess_energy_eV_per_atom": 1.703, "excess_energy_per_nominal_surface_J_m2": 2.2}, "PBEsol+SOC": {"lengths_scaled_by": 0.9991, "ballistic_conductance_along": {"[111]": {"in_quanta_of_2e2_over_h": 4.0, "per_area_of_the_cross_section_per_fOhm_m2": 1.99, "the_bulk's_per_fOhm_m2": 1.25, "over_the_bulk's": 1.59, "quanta_with_the_chemical_potential_shifted_by_eV": {"-0.2": 3.56, "-0.1": 3.97, "+0.1": 3.99, "+0.2": 3.82}, "conductivity_over_the_bulk's_if_all_states_had_one_lifetime": 1.38}}, "density_of_states_at_the_chemical_potential_per_eV_and_atom_of_the_conductor": 0.806, "the_bulk's_density_of_states": 0.63}}, "agreement_on_the_conductance_per_area": {"[111]": {"range_across_methods_as_percent_of_their_mean": 2, "it_is": "above the bulk's in every method"}}, "inside_the_wire": {"about": "In r²SCAN. The shares of the conductance along [111] weigh each state by its projections on the atoms' spheres, which favour d orbitals.", "a_bond_joins_atoms_of_the_ideal_cut_within_A": 3.12, "percent_of_the_bulk's_bonds_lost": 57, "mean_change_in_a_bond's_length_percent": -0.1, "widest_distance_across_between_nuclei_A": 3.0, "percent_of_atoms_that_lost_a_bond": 100, "percent_of_the_conductance_on_those": 100}, "structure_in_r²SCAN": {"repeat_A": [[5.192, 0.0, 0.0]], "currents'_directions": {"[111]": [1.0, 0.0, 0.0]}, "atoms_A": [["Al", 0.0, 3.45, 4.217], ["Os", 2.596, 3.45, 5.047], ["Os", 4.327, 2.646, 6.44], ["Al", 1.73, 1.927, 6.855], ["Al", 3.462, 4.973, 6.855], ["Os", 0.865, 4.254, 6.44]]}, "notes_on_the_results": {"doubts": ["In r²SCAN two starts ended in different states of the spins. "]}, "run_times": ["r²SCAN relaxation of a bulk crystal, in VASP (2 atoms): 13 s on 16 vCPUs (AMD EPYC).", "r²SCAN bands of a bulk crystal, in VASP (2 atoms): 427 s on 16 vCPUs (AMD EPYC).", "PBEsol relaxation of a bulk crystal, in VASP, 2 runs (2 atoms): 7 to 10 s each on 16 vCPUs (AMD EPYC, Intel Xeon).", "PBEsol bands of a bulk crystal, in VASP (2 atoms): 176 s on 16 vCPUs (AMD EPYC).", "RPBE relaxation of a bulk crystal, in VASP, 2 runs (2 atoms): 8 to 12 s each on 16 vCPUs (AMD EPYC).", "RPBE bands of a bulk crystal, in VASP (2 atoms): 134 s on 16 vCPUs (Intel Xeon).", "PBEsol bands with spin–orbit coupling of a bulk crystal, in VASP (2 atoms): 697 s on 16 vCPUs (AMD EPYC).", "PBEsol relaxation of a wire, in VASP, 2 runs (6 atoms): 42 to 87 s each on 16 vCPUs (AMD EPYC).", "r²SCAN relaxation of a wire, in VASP (6 atoms): 87 s on 16 vCPUs (Intel Xeon).", "r²SCAN single point of a wire, in VASP, 7 runs (6 atoms): 44 to 319 s each on 16 vCPUs (AMD EPYC, Intel Xeon).", "r²SCAN bands of a wire, in VASP, 2 runs (6 atoms): 296 to 374 s each on 16 vCPUs (AMD EPYC, Intel Xeon).", "r²SCAN single point of a bulk crystal, in VASP (2 atoms): 67 s on 16 vCPUs (Intel Xeon).", "PBEsol bands of a wire, in VASP (6 atoms): 119 s on 16 vCPUs (Intel Xeon).", "PBEsol single point of a bulk crystal, in VASP (2 atoms): 35 s on 16 vCPUs (AMD EPYC).", "RPBE bands of a wire, in VASP (6 atoms): 102 s on 16 vCPUs (AMD EPYC).", "RPBE single point of a bulk crystal, in VASP (2 atoms): 24 s on 16 vCPUs (AMD EPYC).", "PBEsol bands with spin–orbit coupling of a wire, in VASP (6 atoms): 479 s on 16 vCPUs (AMD EPYC).", "r²SCAN relaxation and then bands of a wire, in VASP (6 atoms): 1,008 s on 16 vCPUs (AMD EPYC)."]}